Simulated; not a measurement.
{"formula": "AgScF4", "space_group": "P2_1/c", "property": "orbital make-up of the electronic states", "method": {"name": "r²SCAN, with Löwdin's projections of the states", "program": "our DFT code", "known_error": "In our tests on 61 crystals, our DFT code and VASP agreed within 0.05 eV on a centre and 1 point on a share nine times in ten, but another choice of orbitals often changes a share by 10 to 60% of itself, and typically moves a centre by 0.1 eV, or by 0.3 for an early metal's d and 0.7 for a metal's p."}, "notes": ["Our DFT code projects the states on free atoms' orbitals, made orthogonal by Löwdin's method, and our own script averages over energy, so counts and shares are approximate.", "A shell's centre is the mean energy of the middle 80% of its filled states, over all its element's atoms, and its marks are the means around their 10% and 90% points. Its count includes its share of the bonds, so a formally empty shell has one too.", "What a shell has below the lowest energy that is counted, as in the 2s bands of N, O and F, is left out, so its count can be short.", "Energies are from the valence-band top, and states are counted down to −12 eV. A shell may have gaps between its marks, so its centre is a mean and needn't be a level. Weight in a distant band can pull a mark far out, and the centre too.", "The shares of the highest filled and the lowest empty state are means over any states that are degenerate with them. Those within 0.3 eV can differ, since a flatter band nearby can outweigh that state.", "The d shell of Sc is wide enough to take in part of the neighbours' states, so its weight in the filled states can be too high.", "The remaining notes are on the crystal's structure and ground state.", "r²SCAN puts Cu's and Ag's filled d levels too high, so such a compound's gap is typically 1 to 2 eV too narrow, and can close."], "caution": "Some of these results are doubtful; see the notes after them.", "structure": {"cell": {"a": 5.922, "b": 5.215, "c": 5.621, "beta": 99.43}, "sites": [["Ag", "2a", 0, 0, 0], ["Sc", "2d", 0.5, 0, 0.5], ["F", "4e", 0.1905, 0.1427, 0.3977], ["F", "4e", 0.3977, 0.6933, 0.2807]], "relaxed_in": "r²SCAN", "starting_structure": "a calculated one from the Alexandria database"}, "values": {"filled_shells": {"Ag 4d": {"electrons_per_atom": 9.9, "centre_eV": -1.13, "lower_mark_eV": -2.5, "upper_mark_eV": -0.3}, "Sc 3d": {"electrons_per_atom": 1.0, "centre_eV": -5.3, "lower_mark_eV": -6.1, "upper_mark_eV": -3.6}, "F 2p": {"electrons_per_atom": 5.6, "centre_eV": -4.53, "lower_mark_eV": -5.7, "upper_mark_eV": -3.3}}, "shares_within_0.3_eV_of_the_valence_band_top_percent": {"Ag 4d": 78, "F 2p": 18, "Sc 3d": 1, "the rest": 2}, "shares_within_0.3_eV_of_the_conduction_band_bottom_percent": {"F 2p": 4, "Sc 3d": 2, "Ag 4d": 2, "the rest": 92}, "shares_of_the_highest_filled_state_percent": {"Ag 4d": 75, "F 2p": 23, "the rest": 1}, "shares_of_the_lowest_empty_state_percent": {"F 2p": 3, "Ag 4d": 2, "Sc 3d": 2, "the rest": 93}}, "ground_state": {"method": "r²SCAN", "program": "our DFT code", "energy_above_hull_meV_per_atom": 25, "magnetic_order": "none"}, "notes_on_the_results": {"notes": ["The rest of the states lies in shells that aren't named, such as most elements' outer s, or in no orbital, as between the atoms. At the conduction-band bottom it is so large that the named shells are a poor description. Most metals' empty p shells aren't projected on, so their neighbours' counts and shares take in part of that weight."]}, "run_times": {"this_property": ["Our DFT code, r²SCAN single point with density of states (12 atoms, 5×5×5 k-mesh, 1,100-point k-mesh for the density of states): 20 s on 16 vCPUs (AMD EPYC)."]}}